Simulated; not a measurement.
{"formula": "Ag3In(PO4)2", "space_group": "C2/m", "property": "infrared spectrum", "method": {"name": "r²SCAN, from the harmonic vibrations at Γ and the Born charges", "program": "dft", "known_error": "In our tests of r²SCAN on 200 measured infrared and Raman lines of 41 crystals, half of the frequencies were within 1.6% and nine in ten within 7%, soft ones worst, but no intensity was compared with a measurement."}, "notes": ["By symmetry, the optical modes are 11Ag + 7Bg, seen in Raman spectra alone; and 8Au + 13Bu, seen in infrared spectra alone.", "The lines are at their harmonic, transverse frequencies, and a negative one is imaginary. Stability away from Γ wasn't calculated. Intensities are areas, averaged over directions and for a mole of the formula as it's written. A relative one has the largest as 100, and is null where symmetry forbids the line. Brackets give the direction of the field that is absorbed. Only the main shares of the kinetic energy are given. A line with no motion named may still stretch bonds.", "The remaining notes are on the crystal's structure and ground state.", "r²SCAN puts Cu's and Ag's filled d levels too high, so such a compound's gap is typically 0.8 to 1.5 eV too narrow, and can close."], "caution": "Some of these results are doubtful; see the notes after them.", "structure": {"cell": {"a": 8.731, "b": 5.52, "c": 7.36, "beta": 94.56}, "sites": [["Ag", "2a", 0, 0, 0], ["Ag", "4i", 0.338, 0, 0.83], ["In", "2c", 0, 0, 0.5], ["P", "4i", 0.3385, 0, 0.2926], ["O", "4i", 0.2383, 0, 0.4528], ["O", "4i", 0.2415, 0, 0.1089], ["O", "8j", 0.0545, 0.274, 0.7032]], "relaxed_in": "r²SCAN", "starting_structure": "a calculated one from the Materials Project"}, "values": {"infrared_active_lines": 21, "strongest_line_cm-1": null, "as_calculated_for_the_unstable_structure": {"strongest_line_cm-1": 952, "its_intensity_km_per_mol": 2156, "total_intensity_km_per_mol": 8880, "highest_polar_longitudinal_frequency_cm-1": 1147, "lines": [{"frequency_cm-1": -57, "symmetry": "Bg", "relative_intensity": null, "raman_active": true, "kinetic_energy": "O 98%", "motion": "turns PO₄ groups"}, {"frequency_cm-1": -23, "symmetry": "Au (∥ b)", "relative_intensity": 0, "raman_active": false, "kinetic_energy": "Ag 65%, O 27%"}, {"frequency_cm-1": 33, "symmetry": "Ag", "relative_intensity": null, "raman_active": true, "kinetic_energy": "Ag 99%"}, {"frequency_cm-1": 47, "symmetry": "Bu (⊥ b)", "relative_intensity": 2, "raman_active": false, "kinetic_energy": "Ag 83%"}, {"frequency_cm-1": 52, "symmetry": "Bg", "relative_intensity": null, "raman_active": true, "kinetic_energy": "Ag 99%"}, {"frequency_cm-1": 55, "symmetry": "Au (∥ b)", "relative_intensity": 2, "raman_active": false, "kinetic_energy": "O 51%, Ag 30%"}, {"frequency_cm-1": 63, "symmetry": "Au (∥ b)", "relative_intensity": 1, "raman_active": false, "kinetic_energy": "Ag 52%, O 45%"}, {"frequency_cm-1": 72, "symmetry": "Bu (⊥ b)", "relative_intensity": 2, "raman_active": false, "kinetic_energy": "Ag 87%"}, {"frequency_cm-1": 92, "symmetry": "Ag", "relative_intensity": null, "raman_active": true, "kinetic_energy": "Ag 78%, O 16%"}, {"frequency_cm-1": 115, "symmetry": "Bu (⊥ b)", "relative_intensity": 0, "raman_active": false, "kinetic_energy": "In 45%, Ag 36%, O 18%"}, {"frequency_cm-1": 161, "symmetry": "Au (∥ b)", "relative_intensity": 9, "raman_active": false, "kinetic_energy": "O 70%, In 27%"}, {"frequency_cm-1": 167, "symmetry": "Bu (⊥ b)", "relative_intensity": 3, "raman_active": false, "kinetic_energy": "Ag 65%, In 22%"}, {"frequency_cm-1": 180, "symmetry": "Bg", "relative_intensity": null, "raman_active": true, "kinetic_energy": "O 73%, P 27%", "motion": "shifts PO₄ groups"}, {"frequency_cm-1": 189, "symmetry": "Ag", "relative_intensity": null, "raman_active": true, "kinetic_energy": "O 59%, P 22%, Ag 20%", "motion": "shifts PO₄ groups"}, {"frequency_cm-1": 204, "symmetry": "Bu (⊥ b)", "relative_intensity": 12, "raman_active": false, "kinetic_energy": "In 43%, O 35%"}, {"frequency_cm-1": 214, "symmetry": "Ag", "relative_intensity": null, "raman_active": true, "kinetic_energy": "O 71%, P 27%", "motion": "shifts PO₄ groups"}, {"frequency_cm-1": 232, "symmetry": "Au (∥ b)", "relative_intensity": 13, "raman_active": false, "kinetic_energy": "O 68%, In 30%"}, {"frequency_cm-1": 242, "symmetry": "Bg", "relative_intensity": null, "raman_active": true, "kinetic_energy": "O 100%", "motion": "turns PO₄ groups"}, {"frequency_cm-1": 249, "symmetry": "Bu (⊥ b)", "relative_intensity": 24, "raman_active": false, "kinetic_energy": "O 48%, In 26%"}, {"frequency_cm-1": 309, "symmetry": "Bu (⊥ b)", "relative_intensity": 6, "raman_active": false, "kinetic_energy": "O 79%, In 17%", "motion": "turns PO₄ groups"}, {"frequency_cm-1": 331, "symmetry": "Ag", "relative_intensity": null, "raman_active": true, "kinetic_energy": "O 88%", "motion": "turns PO₄ groups"}, {"frequency_cm-1": 426, "symmetry": "Bg", "relative_intensity": null, "raman_active": true, "kinetic_energy": "O 98%", "motion": "bends PO₄ groups"}, {"frequency_cm-1": 427, "symmetry": "Ag", "relative_intensity": null, "raman_active": true, "kinetic_energy": "O 98%", "motion": "bends PO₄ groups"}, {"frequency_cm-1": 427, "symmetry": "Au (∥ b)", "relative_intensity": 2, "raman_active": false, "kinetic_energy": "O 98%", "motion": "bends PO₄ groups"}, {"frequency_cm-1": 449, "symmetry": "Bu (⊥ b)", "relative_intensity": 0, "raman_active": false, "kinetic_energy": "O 90%", "motion": "bends PO₄ groups"}, {"frequency_cm-1": 510, "symmetry": "Au (∥ b)", "relative_intensity": 7, "raman_active": false, "kinetic_energy": "O 62%, P 35%", "motion": "bends PO₄ groups"}, {"frequency_cm-1": 513, "symmetry": "Bg", "relative_intensity": null, "raman_active": true, "kinetic_energy": "O 70%, P 30%", "motion": "bends PO₄ groups"}, {"frequency_cm-1": 535, "symmetry": "Bu (⊥ b)", "relative_intensity": 17, "raman_active": false, "kinetic_energy": "O 71%, P 29%", "motion": "bends PO₄ groups"}, {"frequency_cm-1": 542, "symmetry": "Ag", "relative_intensity": null, "raman_active": true, "kinetic_energy": "O 73%, P 27%", "motion": "bends PO₄ groups"}, {"frequency_cm-1": 601, "symmetry": "Bu (⊥ b)", "relative_intensity": 20, "raman_active": false, "kinetic_energy": "O 70%, P 27%", "motion": "bends PO₄ groups"}, {"frequency_cm-1": 602, "symmetry": "Ag", "relative_intensity": null, "raman_active": true, "kinetic_energy": "O 80%, P 20%", "motion": "bends PO₄ groups"}, {"frequency_cm-1": 930, "symmetry": "Bg", "relative_intensity": null, "raman_active": true, "kinetic_energy": "O 60%, P 40%", "motion": "stretches P–O antisymmetrically"}, {"frequency_cm-1": 950, "symmetry": "Bu (⊥ b)", "relative_intensity": 20, "raman_active": false, "kinetic_energy": "O 91%", "motion": "stretches P–O"}, {"frequency_cm-1": 952, "symmetry": "Au (∥ b)", "relative_intensity": 100, "raman_active": false, "kinetic_energy": "O 60%, P 40%", "motion": "stretches P–O antisymmetrically"}, {"frequency_cm-1": 961, "symmetry": "Ag", "relative_intensity": null, "raman_active": true, "kinetic_energy": "O 92%", "motion": "stretches P–O"}, {"frequency_cm-1": 1001, "symmetry": "Bu (⊥ b)", "relative_intensity": 78, "raman_active": false, "kinetic_energy": "O 67%, P 33%", "motion": "stretches P–O antisymmetrically"}, {"frequency_cm-1": 1004, "symmetry": "Ag", "relative_intensity": null, "raman_active": true, "kinetic_energy": "O 65%, P 35%", "motion": "stretches P–O antisymmetrically"}, {"frequency_cm-1": 1072, "symmetry": "Bu (⊥ b)", "relative_intensity": 91, "raman_active": false, "kinetic_energy": "O 63%, P 37%", "motion": "stretches P–O antisymmetrically"}, {"frequency_cm-1": 1086, "symmetry": "Ag", "relative_intensity": null, "raman_active": true, "kinetic_energy": "O 60%, P 40%", "motion": "stretches P–O antisymmetrically"}]}}, "ground_state": {"method": "r²SCAN", "program": "dft", "energy_above_hull_meV_per_atom": 5, "magnetic_order": "none"}, "notes_on_the_results": {"notes": ["The second strongest line, at 1072 cm⁻¹, is 91% as strong as the strongest, so a small error could make them change places. No line or strength counts as a value, since the structure is unstable.", "The Born charges, as means over directions and each element's atoms, are 1.36 for Ag, 3.67 for In, 3.66 for P and −1.88 for O.", "An imaginary frequency means that in r²SCAN the crystal would distort along that vibration. Moving the atoms along the vibration at 57i cm⁻¹ would lower the space group to P-1."]}, "run_times": {"this_property": ["r²SCAN DFPT Γ-point phonons, permittivity and Born charges with their ground state (14 atoms, 84 k-points, further k-points of its own for the field's response): 1.8 min on 4 vCPUs (AMD EPYC)."]}}